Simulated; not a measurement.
{"formula": "Cs5AuPoO2", "space_group": "P4/mmm", "property": "spin–orbit splittings at the band edges", "method": {"name": "r²SCAN with spin–orbit coupling", "program": "dft", "known_error": "In our tests on 11 semiconductors with no atom heavier than tellurium, r²SCAN's split-off energies were typically 5% under the measured ones (in Carrier and Wei, arXiv:cond-mat/0403409), while its gaps are usually too narrow, and its spin splittings have had only one test against measurement (Sakano et al., arXiv:1205.3005)."}, "notes": ["The bands, and so the gap, were made self-consistent with spin–orbit coupling, with no atom moved.", "The crystal has an inversion, which with time reversal keeps every level twofold, so no band's spins are split.", "The remaining notes are on the crystal's structure and ground state.", "Nearly all the compounds of Po from which the hull is built are copies of like elements' compounds, so a missing competing phase is likelier than usual.", "In our tests on compounds of Rh, Ir, Pd, Pt or Au with oxygen or a halogen, the gap in r²SCAN+rVV10 was typically 30 to 50% narrower than HSE06's, which may itself be too wide."], "structure": {"cell": {"a": 5.954, "c": 9.752}, "sites": [["Cs", "1a", 0, 0, 0], ["Cs", "4i", 0, 0.5, 0.2734], ["Au", "1b", 0, 0, 0.5], ["Po", "1c", 0.5, 0.5, 0], ["O", "2g", 0, 0, 0.2947]], "relaxed_in": "r²SCAN+rVV10", "starting_structure": "a guess, made by putting other elements into another crystal's structure, with its cell estimated from like compounds, by learned potentials and a fit to DFT's volumes"}, "values": {"r²SCAN_gap_without_the_coupling_eV": 1.32, "r²SCAN_gap_with_the_coupling_eV": 1.22, "valence_top_at": "Z", "conduction_bottom_at": "Γ", "valence_spin_splitting_meV": 0, "valence_spin_splitting_coefficient_α_eV_Å": 0, "conduction_spin_splitting_meV": 0, "conduction_spin_splitting_coefficient_α_eV_Å": 0}, "ground_state": {"method": "r²SCAN+rVV10", "program": "dft", "energy_above_hull_meV_per_atom": 0, "magnetic_order": "none"}, "notes_on_the_results": {"notes": ["Without the coupling, neither edge is a threefold level that lies clear of the other bands, so no split-off energy is given."]}, "run_times": {"this_property": ["r²SCAN single point, 2 runs (9 atoms): 19 s (36 k-points) and 31 s (128 k-points) on 4 vCPUs (Intel Xeon).", "r²SCAN single point with band energies, 2 runs (9 atoms, 36 k-points): 15 s (bands at 12 k-points) and 29 s (bands at 42 k-points) on 4 vCPUs (Intel Xeon).", "r²SCAN+SOC single point with band energies (9 atoms, 36 k-points, with a search for the band edges over many further k-points): 79 s on 16 vCPUs (AMD EPYC).", "Together these used 27 vCPU-minutes."]}}